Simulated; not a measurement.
{"formula": "Tl3W2Cl9", "space_group": "P6_3/mmc", "property": "magnetic ground state among collinear orders", "method": {"name": "r²SCAN+U+rVV10 (U = 3 eV on W)", "program": "dft", "known_error": "On oxides and halides with a U in our tests, it told rightly whether a magnet has a net moment or is an antiferromagnet in 158 of 184, missed measured ordered moments by 0.3 μB on average, and gave an order to 10 of 11 that really have none. Its competing phases and elements may have used one too. Put on one zero, their energies agreed within 0.13 meV per atom in nine of ten, but about one magnetic run in fifty ended in another state."}, "notes": ["The moments are spins alone, and a site's is that within a sphere whose radius is about 0.4 of its atom's shortest bond. That holds only a third to three quarters of a 4d or 5d ion's spin.", "The values with spin–orbit coupling rest on a further run, with no atom moved and the spins started along c. All the others leave it out.", "The magnetic orders were compared without spin–orbit coupling, which is strong on W, and can change which is lowest."], "caution": "Some of these results are doubtful; see the notes after them.", "values": {"magnetic_order": "antiferromagnetic", "kind_of_order_is_decided_in_this_method": true, "net_moment_μB_per_formula_unit": 0.0, "site_moments_μB": {"W": [1.75, -1.75]}, "with_spin_orbit": {"sizes_of_spin_moments_μB": {"W": 1.73}}, "without_it_on_the_same_k_points": {"sizes_of_spin_moments_μB": {"W": 1.75}}, "list_of_orders_from_another_structure_or_filling": [{"order": "the ground state's order (spins opposed in all of the W–W pairs at 2.97 Å, 2/3 at 6.97 Å and 2/3 at 6.99 Å)", "energy_meV_per_magnetic_atom": -469}, {"order": "spins opposed in all of the W–W pairs at 2.97 Å, 2/3 at 6.97 Å and 1/3 at 6.99 Å", "energy_meV_per_magnetic_atom": -468}, {"order": "spins opposed in all of the W–W pairs at 2.97 Å, none at 6.97 Å and all at 6.99 Å", "energy_meV_per_magnetic_atom": -468}, {"order": "spins opposed in all of the W–W pairs at 2.97 Å, none at 6.97 Å and none at 6.99 Å", "energy_meV_per_magnetic_atom": -465}, {"order": "parallel spins (1.2 μB on W)", "energy_meV_per_magnetic_atom": 0}]}, "structure": {"cell": {"a": 6.965, "c": 17.376}, "sites": [["Tl", "2b", 0, 0, 0.25], ["Tl", "4f", "1/3", "2/3", 0.0618], ["W", "4f", "1/3", "2/3", 0.6645], ["Cl", "6h", 0.4985, 0.997, 0.25], ["Cl", "12k", 0.1688, 0.3376, 0.5863]], "relaxed_in": "r²SCAN+U+rVV10 (U = 3 eV on W)", "starting_structure": "a calculated one from the Materials Cloud three-dimensional crystals database, as copied in the data set Massive Atomic Diversity"}, "ground_state": {"method": "r²SCAN+U+rVV10", "program": "dft", "energy_above_hull_meV_per_atom": 0}, "notes_on_the_results": {"notes": ["By their coarse meshes of k-points, the list's energies can be several meV off.", "The runs in the list of orders had another structure, spin state or filling of the orbitals than the ground state, so their energies don't measure the coupling of its spins.", "The crystal's relaxation began in space group P6_3/m with 28 atoms in the primitive cell, and ended within 0.03 Å of the higher symmetry of space group P6_3/mmc.", "The lowest calculated mixture of competing phases rests on the fitted energy of W, with which that metal's compounds are usually off by 0.1 eV for each of its atoms, and seldom by over 0.3. Alloys and other metal-rich compounds of W are left out in r²SCAN+U+rVV10, and one of them might lower the mixture.", "Spins are opposed in all of the W–W pairs at 2.97 Å. The spins form alternating (102) layers, 1.7 Å apart.", "This is the lowest state found from 23 collinear starts. The list's distances and energies, per W, are from rougher runs with fewer k-points, on one structure close to the final one. With the two compared states relaxed and with the full k-points, this state lies 132 meV per W below parallel spins. The list leaves out further states, from −2.5 up.", "Parallel spins gain 207 meV per W when they are relaxed from the opposed order's symmetrised structure and larger moments. That shifts atoms by up to 0.19 Å, and the gain includes any tilts or other moves that come with it. The comparison of the orders is with that state.", "The ground state's band edges weren't searched for again with spin–orbit coupling, so its gap with that may be too wide.", "The gap in r²SCAN+U+rVV10 may be too narrow, but a U on Mo or W can also open a gap in a crystal that is really a metal.", "A U works against bonds between atoms of Mo or W, and favours moments in their place: in our tests with r²SCAN, it removed the pairs of MoO₂'s measured structure, and took the real La₂Mo₂O₇ from 9 to 67 meV per atom above the hull. Here such atoms have moments and lie near enough to bond, so those moments, the structure and any gap may be false, and the crystal may seem more stable than it is."]}}